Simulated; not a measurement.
{"formula": "BaAlH5", "space_group": "Pna2_1", "property": "infrared spectrum", "method": {"name": "r²SCAN, from the harmonic vibrations at Γ and the Born charges", "program": "dft", "known_error": "In our tests of r²SCAN on 200 measured infrared and Raman lines of 41 crystals, half of the frequencies were within 1.6% and nine in ten within 7%, soft ones worst, but no intensity was compared with a measurement."}, "notes": ["By symmetry, the optical modes are 21A2, seen in Raman spectra alone; and 20A1 + 20B1 + 20B2, seen in both Raman and infrared spectra.", "Only a few kinds of bond are examined in naming a mode's motion, so it may also stretch others.", "The lines are at their harmonic, transverse frequencies. Stability away from Γ wasn't calculated. Intensities are areas, averaged over directions and for a mole of the formula as it's written. A relative one has the largest as 100, and is null where symmetry forbids the line. Brackets give the direction of the field that is absorbed. Only the main shares of the kinetic energy are given.", "The remaining notes are on the crystal's structure and ground state.", "The gap in r²SCAN is typically 20 to 30% too narrow, by our tests."], "values": {"infrared_active_lines": 60, "strongest_line_cm-1": 693, "its_intensity_km_per_mol": 3884, "total_intensity_km_per_mol": 14947, "highest_polar_longitudinal_frequency_cm-1": 1750, "lines": [{"frequency_cm-1": 55, "symmetry": "A1 (∥ c)", "relative_intensity": 0, "raman_active": true, "kinetic_energy": "Ba 99%"}, {"frequency_cm-1": 67, "symmetry": "A1 (∥ c)", "relative_intensity": 0, "raman_active": true, "kinetic_energy": "Ba 97%"}, {"frequency_cm-1": 76, "symmetry": "B1 (∥ a)", "relative_intensity": 0, "raman_active": true, "kinetic_energy": "Ba 92%"}, {"frequency_cm-1": 78, "symmetry": "B2 (∥ b)", "relative_intensity": 0, "raman_active": true, "kinetic_energy": "Ba 100%"}, {"frequency_cm-1": 80, "symmetry": "B2 (∥ b)", "relative_intensity": 0, "raman_active": true, "kinetic_energy": "Ba 100%"}, {"frequency_cm-1": 82, "symmetry": "B1 (∥ a)", "relative_intensity": 0, "raman_active": true, "kinetic_energy": "Ba 92%"}, {"frequency_cm-1": 85, "symmetry": "A2", "relative_intensity": null, "raman_active": true, "kinetic_energy": "Ba 100%"}, {"frequency_cm-1": 88, "symmetry": "A2", "relative_intensity": null, "raman_active": true, "kinetic_energy": "Ba 97%"}, {"frequency_cm-1": 109, "symmetry": "A2", "relative_intensity": null, "raman_active": true, "kinetic_energy": "Ba 99%"}, {"frequency_cm-1": 127, "symmetry": "B1 (∥ a)", "relative_intensity": 5, "raman_active": true, "kinetic_energy": "Al 59%, H 23%, Ba 17%"}, {"frequency_cm-1": 139, "symmetry": "B2 (∥ b)", "relative_intensity": 4, "raman_active": true, "kinetic_energy": "Al 70%, Ba 18%"}, {"frequency_cm-1": 160, "symmetry": "B1 (∥ a)", "relative_intensity": 0, "raman_active": true, "kinetic_energy": "Al 75%"}, {"frequency_cm-1": 166, "symmetry": "A2", "relative_intensity": null, "raman_active": true, "kinetic_energy": "Al 81%, H 16%"}, {"frequency_cm-1": 175, "symmetry": "A1 (∥ c)", "relative_intensity": 4, "raman_active": true, "kinetic_energy": "Al 70%, Ba 18%"}, {"frequency_cm-1": 206, "symmetry": "B2 (∥ b)", "relative_intensity": 0, "raman_active": true, "kinetic_energy": "Al 90%"}, {"frequency_cm-1": 216, "symmetry": "A1 (∥ c)", "relative_intensity": 0, "raman_active": true, "kinetic_energy": "Al 79%, H 19%"}, {"frequency_cm-1": 218, "symmetry": "A2", "relative_intensity": null, "raman_active": true, "kinetic_energy": "Al 84%, H 15%"}, {"frequency_cm-1": 257, "symmetry": "B2 (∥ b)", "relative_intensity": 0, "raman_active": true, "kinetic_energy": "Al 86%"}, {"frequency_cm-1": 259, "symmetry": "B1 (∥ a)", "relative_intensity": 0, "raman_active": true, "kinetic_energy": "Al 83%"}, {"frequency_cm-1": 261, "symmetry": "A2", "relative_intensity": null, "raman_active": true, "kinetic_energy": "Al 89%"}, {"frequency_cm-1": 262, "symmetry": "A1 (∥ c)", "relative_intensity": 0, "raman_active": true, "kinetic_energy": "Al 86%"}, {"frequency_cm-1": 329, "symmetry": "B1 (∥ a)", "relative_intensity": 1, "raman_active": true, "kinetic_energy": "H 87%"}, {"frequency_cm-1": 421, "symmetry": "A2", "relative_intensity": null, "raman_active": true, "kinetic_energy": "H 99%"}, {"frequency_cm-1": 484, "symmetry": "A1 (∥ c)", "relative_intensity": 0, "raman_active": true, "kinetic_energy": "H 99%"}, {"frequency_cm-1": 498, "symmetry": "B2 (∥ b)", "relative_intensity": 0, "raman_active": true, "kinetic_energy": "H 99%"}, {"frequency_cm-1": 538, "symmetry": "A1 (∥ c)", "relative_intensity": 2, "raman_active": true, "kinetic_energy": "H 88%"}, {"frequency_cm-1": 547, "symmetry": "A2", "relative_intensity": null, "raman_active": true, "kinetic_energy": "H 87%"}, {"frequency_cm-1": 585, "symmetry": "A1 (∥ c)", "relative_intensity": 2, "raman_active": true, "kinetic_energy": "H 91%"}, {"frequency_cm-1": 618, "symmetry": "B2 (∥ b)", "relative_intensity": 6, "raman_active": true, "kinetic_energy": "H 93%"}, {"frequency_cm-1": 647, "symmetry": "B2 (∥ b)", "relative_intensity": 10, "raman_active": true, "kinetic_energy": "H 98%"}, {"frequency_cm-1": 659, "symmetry": "B1 (∥ a)", "relative_intensity": 0, "raman_active": true, "kinetic_energy": "H 93%"}, {"frequency_cm-1": 671, "symmetry": "B1 (∥ a)", "relative_intensity": 9, "raman_active": true, "kinetic_energy": "H 95%"}, {"frequency_cm-1": 675, "symmetry": "B2 (∥ b)", "relative_intensity": 14, "raman_active": true, "kinetic_energy": "H 96%"}, {"frequency_cm-1": 688, "symmetry": "A2", "relative_intensity": null, "raman_active": true, "kinetic_energy": "H 92%"}, {"frequency_cm-1": 693, "symmetry": "A1 (∥ c)", "relative_intensity": 100, "raman_active": true, "kinetic_energy": "H 89%"}, {"frequency_cm-1": 715, "symmetry": "A2", "relative_intensity": null, "raman_active": true, "kinetic_energy": "H 92%"}, {"frequency_cm-1": 733, "symmetry": "B1 (∥ a)", "relative_intensity": 0, "raman_active": true, "kinetic_energy": "H 97%"}, {"frequency_cm-1": 752, "symmetry": "A2", "relative_intensity": null, "raman_active": true, "kinetic_energy": "H 100%"}, {"frequency_cm-1": 764, "symmetry": "A1 (∥ c)", "relative_intensity": 0, "raman_active": true, "kinetic_energy": "H 100%"}, {"frequency_cm-1": 786, "symmetry": "B2 (∥ b)", "relative_intensity": 53, "raman_active": true, "kinetic_energy": "H 93%"}, {"frequency_cm-1": 794, "symmetry": "B1 (∥ a)", "relative_intensity": 61, "raman_active": true, "kinetic_energy": "H 91%"}, {"frequency_cm-1": 804, "symmetry": "A2", "relative_intensity": null, "raman_active": true, "kinetic_energy": "H 99%"}, {"frequency_cm-1": 807, "symmetry": "A1 (∥ c)", "relative_intensity": 1, "raman_active": true, "kinetic_energy": "H 99%"}, {"frequency_cm-1": 829, "symmetry": "B1 (∥ a)", "relative_intensity": 2, "raman_active": true, "kinetic_energy": "H 95%"}, {"frequency_cm-1": 831, "symmetry": "A2", "relative_intensity": null, "raman_active": true, "kinetic_energy": "H 98%"}, {"frequency_cm-1": 874, "symmetry": "A1 (∥ c)", "relative_intensity": 3, "raman_active": true, "kinetic_energy": "H 99%"}, {"frequency_cm-1": 888, "symmetry": "B2 (∥ b)", "relative_intensity": 3, "raman_active": true, "kinetic_energy": "H 99%"}, {"frequency_cm-1": 910, "symmetry": "B2 (∥ b)", "relative_intensity": 0, "raman_active": true, "kinetic_energy": "H 97%"}, {"frequency_cm-1": 914, "symmetry": "B1 (∥ a)", "relative_intensity": 3, "raman_active": true, "kinetic_energy": "H 98%"}, {"frequency_cm-1": 924, "symmetry": "A1 (∥ c)", "relative_intensity": 0, "raman_active": true, "kinetic_energy": "H 98%"}, {"frequency_cm-1": 931, "symmetry": "B1 (∥ a)", "relative_intensity": 0, "raman_active": true, "kinetic_energy": "H 98%"}, {"frequency_cm-1": 963, "symmetry": "A1 (∥ c)", "relative_intensity": 2, "raman_active": true, "kinetic_energy": "H 98%"}, {"frequency_cm-1": 981, "symmetry": "A2", "relative_intensity": null, "raman_active": true, "kinetic_energy": "H 98%"}, {"frequency_cm-1": 983, "symmetry": "B2 (∥ b)", "relative_intensity": 2, "raman_active": true, "kinetic_energy": "H 97%"}, {"frequency_cm-1": 988, "symmetry": "B1 (∥ a)", "relative_intensity": 0, "raman_active": true, "kinetic_energy": "H 100%"}, {"frequency_cm-1": 991, "symmetry": "B2 (∥ b)", "relative_intensity": 0, "raman_active": true, "kinetic_energy": "H 100%"}, {"frequency_cm-1": 996, "symmetry": "A2", "relative_intensity": null, "raman_active": true, "kinetic_energy": "H 99%"}, {"frequency_cm-1": 1031, "symmetry": "B2 (∥ b)", "relative_intensity": 0, "raman_active": true, "kinetic_energy": "H 98%"}, {"frequency_cm-1": 1036, "symmetry": "A1 (∥ c)", "relative_intensity": 0, "raman_active": true, "kinetic_energy": "H 100%"}, {"frequency_cm-1": 1038, "symmetry": "B1 (∥ a)", "relative_intensity": 0, "raman_active": true, "kinetic_energy": "H 99%"}, {"frequency_cm-1": 1057, "symmetry": "A2", "relative_intensity": null, "raman_active": true, "kinetic_energy": "H 100%"}, {"frequency_cm-1": 1305, "symmetry": "A1 (∥ c)", "relative_intensity": 2, "raman_active": true, "kinetic_energy": "H 99%", "motion": "stretches Al–H"}, {"frequency_cm-1": 1317, "symmetry": "B1 (∥ a)", "relative_intensity": 3, "raman_active": true, "kinetic_energy": "H 99%", "motion": "stretches Al–H"}, {"frequency_cm-1": 1317, "symmetry": "B2 (∥ b)", "relative_intensity": 0, "raman_active": true, "kinetic_energy": "H 99%", "motion": "stretches Al–H"}, {"frequency_cm-1": 1319, "symmetry": "A2", "relative_intensity": null, "raman_active": true, "kinetic_energy": "H 99%", "motion": "stretches Al–H"}, {"frequency_cm-1": 1353, "symmetry": "B2 (∥ b)", "relative_intensity": 12, "raman_active": true, "kinetic_energy": "H 99%", "motion": "stretches Al–H"}, {"frequency_cm-1": 1391, "symmetry": "B1 (∥ a)", "relative_intensity": 1, "raman_active": true, "kinetic_energy": "H 99%", "motion": "stretches Al–H"}, {"frequency_cm-1": 1407, "symmetry": "A1 (∥ c)", "relative_intensity": 12, "raman_active": true, "kinetic_energy": "H 98%", "motion": "stretches Al–H"}, {"frequency_cm-1": 1443, "symmetry": "A2", "relative_intensity": null, "raman_active": true, "kinetic_energy": "H 99%", "motion": "stretches Al–H"}, {"frequency_cm-1": 1469, "symmetry": "B1 (∥ a)", "relative_intensity": 10, "raman_active": true, "kinetic_energy": "H 98%", "motion": "stretches Al–H"}, {"frequency_cm-1": 1470, "symmetry": "B2 (∥ b)", "relative_intensity": 15, "raman_active": true, "kinetic_energy": "H 99%", "motion": "stretches Al–H"}, {"frequency_cm-1": 1487, "symmetry": "A1 (∥ c)", "relative_intensity": 2, "raman_active": true, "kinetic_energy": "H 97%", "motion": "stretches Al–H"}, {"frequency_cm-1": 1492, "symmetry": "A2", "relative_intensity": null, "raman_active": true, "kinetic_energy": "H 97%", "motion": "stretches Al–H"}, {"frequency_cm-1": 1502, "symmetry": "B1 (∥ a)", "relative_intensity": 18, "raman_active": true, "kinetic_energy": "H 97%", "motion": "stretches Al–H"}, {"frequency_cm-1": 1549, "symmetry": "B2 (∥ b)", "relative_intensity": 0, "raman_active": true, "kinetic_energy": "H 96%", "motion": "stretches Al–H"}, {"frequency_cm-1": 1579, "symmetry": "A1 (∥ c)", "relative_intensity": 8, "raman_active": true, "kinetic_energy": "H 99%", "motion": "stretches Al–H"}, {"frequency_cm-1": 1581, "symmetry": "A2", "relative_intensity": null, "raman_active": true, "kinetic_energy": "H 99%", "motion": "stretches Al–H"}, {"frequency_cm-1": 1599, "symmetry": "A2", "relative_intensity": null, "raman_active": true, "kinetic_energy": "H 99%", "motion": "stretches Al–H"}, {"frequency_cm-1": 1600, "symmetry": "A1 (∥ c)", "relative_intensity": 6, "raman_active": true, "kinetic_energy": "H 100%", "motion": "stretches Al–H"}, {"frequency_cm-1": 1741, "symmetry": "B2 (∥ b)", "relative_intensity": 3, "raman_active": true, "kinetic_energy": "H 100%", "motion": "stretches Al–H"}, {"frequency_cm-1": 1744, "symmetry": "B1 (∥ a)", "relative_intensity": 0, "raman_active": true, "kinetic_energy": "H 100%", "motion": "stretches Al–H"}]}, "structure": {"cell": {"a": 9.171, "b": 7.039, "c": 5.084}, "sites": [["Ba", "4a", 0.1864, 0.1549, 0], ["Al", "4a", 0.0409, 0.6535, 0.0264], ["H", "4a", 0.0078, 0.5524, 0.3473], ["H", "4a", 0.0781, 0.7865, 0.7534], ["H", "4a", 0.0843, 0.8421, 0.2308], ["H", "4a", 0.1406, 0.3038, 0.5219], ["H", "4a", 0.2062, 0.5436, 0.0408]], "relaxed_in": "r²SCAN", "starting_structure": "a calculated one from the Materials Project"}, "ground_state": {"method": "r²SCAN", "program": "dft", "energy_above_hull_meV_per_atom": 0, "magnetic_order": "none"}, "notes_on_the_results": {"notes": ["The Born charges, as means over directions and each element's atoms, are 2.63 for Ba, 2.21 for Al and −0.97 for H. A line's dipole needn't follow from the mean Born charges, since their principal values run from −1.58 to −0.72 for H."]}, "run_times": {"this_property": ["r²SCAN DFPT Γ-point phonons, permittivity and Born charges with their ground state (28 atoms, 36 k-points, further k-points of its own for the field's response): 68 s on 16 vCPUs (Intel Xeon)."]}}